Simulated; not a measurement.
{"material": "Ni₂Zn₁₁", "family": "compounds of solder joints and wire bonds", "design": {"compound": "Ni2Zn11", "pad": "Ni", "solder": "Zn"}, "formula": "Ni2Zn11", "started_from": "a measured structure of the plain compound (Acta Chemica Scandinavica 22, 2743, 1968; Crystallography Open Database 1523926)", "space_group_of_that_start": "I-43m", "method": "r²SCAN, at 0 K, with the cell and atoms relaxed and without spin–orbit coupling", "check_against_measurements": {"summary": "For plain compounds the change of volume passed its check against diffraction, where differences between two missed by 1.6 percentage points (root mean square, 106 crystals), or 2.1 for those of Fe and Co (19). Differences in the heat missed calorimetry's by 11 kJ for each mole of atoms on 44 crystals, and by 9 on 8 of Fe and Co. Young's modulus was compared with measurements on 15, one of them calculated in another structure, while Fe₃Al, tried later, gave no value. The energy above rivals is unchecked.", "properties": {"change of volume": {"bar": "met", "least_change_taken_as_resolved": "2.2 percentage points"}, "heat of reaction": {"bar": "missed, with an error in a change of 11 kJ for each mole of atoms, against a bar of 8 and 27 for predicting no change", "least_change_taken_as_resolved": "11.1 kJ/mol of atoms"}, "Young's modulus": {"bar": "missed, with an error in a ratio of a factor of 1.33, against a bar of 1.22 and 1.58 for predicting no change", "least_change_taken_as_resolved": "34%"}}}, "warnings": "The compound is in the lowest of the ordered structures that were tried, which isn't always the one that is known, and it may form only when hot or under pressure. Most measured compounds of Cu, Ni, Fe and Co give out more heat than is calculated, so a positive heat needn't mean that one doesn't form. The rivals are the elements and a list of binary compounds, calculated in the same way, with no solid solutions or ternary compounds. Phonons aren't tested.", "volume_change_on_forming_from_the_solid_elements_percent": -4.71, "heat_of_formation_kJ_per_mole_of_atoms": -16.12, "energy_above_its_rivals_kJ_per_mole_of_atoms": -8.58, "rivals_lowest_mixture_by_shares_of_the_atoms": {"Zn": 0.692, "NiZn": 0.308}, "largest_move_of_an_atom_on_relaxing_angstrom": 0.02, "largest_strain_of_the_cells_shape_percent": 0.0, "passes_the_test_of_stability": true, "test_of_stability": "On relaxing, no atom moves by over 0.6 Å and the cell's shape strains by at most 12%. The crystal also lies at most 5 kJ for each mole of atoms above its rivals, or, if the compound without additives already lies above its own rivals, at most 5 kJ more than that.", "volume_cubic_angstrom_per_atom": 13.176, "density_g_per_cm3": 8.11, "structure_before_relaxing": {"cell_angstrom": [[-4.4605, 4.4605, 4.4605], [4.4605, -4.4605, 4.4605], [4.4605, 4.4605, -4.4605]], "symbols": ["Ni", "Ni", "Ni", "Ni", "Zn", "Zn", "Zn", "Zn", "Zn", "Zn", "Zn", "Zn", "Zn", "Zn", "Zn", "Zn", "Zn", "Zn", "Zn", "Zn", "Zn", "Zn", "Zn", "Zn", "Zn", "Zn"], "fractional_positions": [[0.3402, 0.3402, 0.3402], [0.6598, -0.0, -0.0], [-0.0, 0.0, 0.6598], [-0.0, 0.6598, -0.0], [0.7896, 0.7896, 0.7896], [0.2104, -0.0, -0.0], [-0.0, 0.0, 0.2104], [-0.0, 0.2104, -0.0], [-0.0, 0.356, 0.356], [0.644, 0.0, 0.644], [0.0, 0.644, 0.644], [0.356, 0.0, 0.356], [0.644, 0.644, 0.0], [0.356, 0.356, 0.0], [0.6494, 0.6494, 0.3862], [0.3506, 0.7368, 0.0], [0.2632, 0.2632, 0.6138], [0.7368, 0.3506, 0.0], [0.3862, 0.6494, 0.6494], [-0.0, 0.3506, 0.7368], [0.6138, 0.2632, 0.2632], [-0.0, 0.7368, 0.3506], [0.6494, 0.3862, 0.6494], [0.7368, 0.0, 0.3506], [0.2632, 0.6138, 0.2632], [0.3506, 0.0, 0.7368]]}, "structure_after_relaxing": {"cell_angstrom": [[-4.4079, 4.4079, 4.4079], [4.4079, -4.4079, 4.4079], [4.4079, 4.4079, -4.4079]], "symbols": ["Ni", "Ni", "Ni", "Ni", "Zn", "Zn", "Zn", "Zn", "Zn", "Zn", "Zn", "Zn", "Zn", "Zn", "Zn", "Zn", "Zn", "Zn", "Zn", "Zn", "Zn", "Zn", "Zn", "Zn", "Zn", "Zn"], "fractional_positions": [[0.34322, 0.34322, 0.34322], [0.65678, 0.0, 0.0], [-0.0, 0.0, 0.65678], [-0.0, 0.65678, 0.0], [0.79072, 0.79072, 0.79072], [0.20928, 0.0, 0.0], [0.0, 0.0, 0.20928], [0.0, 0.20928, 0.0], [0.0, 0.3551, 0.3551], [0.6449, 0.0, 0.6449], [0.0, 0.6449, 0.6449], [0.3551, 0.0, 0.3551], [0.6449, 0.6449, 0.0], [0.3551, 0.3551, 0.0], [0.64864, 0.64864, 0.38671], [0.35136, 0.73807, 0.0], [0.26193, 0.26193, 0.61329], [0.73807, 0.35136, -0.0], [0.38671, 0.64864, 0.64864], [-0.0, 0.35136, 0.73807], [0.61329, 0.26193, 0.26193], [0.0, 0.73807, 0.35136], [0.64864, 0.38671, 0.64864], [0.73807, 0.0, 0.35136], [0.26193, 0.61329, 0.26193], [0.35136, 0.0, 0.73807]]}, "hill_moduli_GPa": {"young": 140.7, "bulk": 117.7, "shear": 54.1}, "elastic_constants_in_the_relaxed_structures_axes_GPa": [[229.3, 61.8, 61.8, -0.0, -0.0, 0.0], [61.8, 229.3, 61.8, -0.0, -0.0, 0.0], [61.8, 61.8, 229.3, -0.0, -0.0, 0.0], [-0.0, -0.0, -0.0, 40.1, -0.0, 0.0], [-0.0, -0.0, -0.0, -0.0, 40.1, 0.0], [0.0, 0.0, 0.0, 0.0, 0.0, 40.1]], "elasticity": "Voigt order xx, yy, zz, yz, xz, xy, with engineering shears, from stresses under strains of about 1% with the atoms relaxed. The moduli are Hill's means for random grains.", "run_times": ["r²SCAN relaxation of the cell, 2 runs (26 atoms): 81 to 136 s each on 16 vCPUs (AMD EPYC, Intel Xeon).", "r²SCAN relaxation in a strained cell, 3 runs (26 atoms): 245 to 449 s each on 16 vCPUs (AMD EPYC, Intel Xeon).", "r²SCAN bands in the DFT code (26 atoms): 19 s on 16 vCPUs (AMD EPYC)."]}